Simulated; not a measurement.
{"formula": "Sr3CaCuCo3O12", "space_group": "Pm", "property": "band gap", "method": {"name": "HSE06, without phonons or spin–orbit coupling", "program": "dft", "known_error": "In our tests HSE06 left no gap in two magnets that are measured to have one of about 1 eV or more."}, "notes": ["The calculation keeps the crystal's symmetry, so it could miss a gap that needs orbitals or charges to order, or atoms to pair.", "The remaining notes are on the crystal's structure and ground state.", "r²SCAN binds monovalent Cu in oxides too weakly against divalent Cu and the metal, by about 0.1 eV for each Cu atom in our test against measurement. So it makes Cu₂O unstable against CuO and Cu, though the real one is stable.", "r²SCAN+U can choose the wrong magnetic order, or give one to a crystal that really has none.", "With a U, an order of the d orbitals can distort a crystal far more than it really does."], "caution": "Some of these results are doubtful; see the notes after them.", "values": {"band_gap_eV": 0.0, "sizes_of_the_largest_moments_within_atomic_spheres_μB": {"Co": 2.57, "Cu": 0.57, "O": 0.17}}, "structure": {"cell": {"a": 7.581, "b": 7.697, "c": 7.597, "beta": 90.23}, "sites": [["Sr", "1a", 0, 0, 0], ["Sr", "1a", 0.003, 0, 0.4939], ["Sr", "1a", 0.5007, 0, 0.4992], ["Sr", "1b", 0.0062, 0.5, 0.4971], ["Sr", "1b", 0.503, 0.5, 0.0041], ["Sr", "1b", 0.5059, 0.5, 0.5014], ["Ca", "1a", 0.4898, 0, 0.0064], ["Ca", "1b", 0.0069, 0.5, 0.0046], ["Cu", "2c", 0.2524, 0.2504, 0.2494], ["Co", "2c", 0.2509, 0.25, 0.7521], ["Co", "2c", 0.7524, 0.25, 0.2473], ["Co", "2c", 0.7521, 0.2497, 0.7537], ["O", "1a", 0.2548, 0, 0.2514], ["O", "1a", 0.2753, 0, 0.75], ["O", "1a", 0.7254, 0, 0.7946], ["O", "1a", 0.7468, 0, 0.2126], ["O", "1b", 0.2247, 0.5, 0.7651], ["O", "1b", 0.2472, 0.5, 0.2362], ["O", "1b", 0.749, 0.5, 0.2792], ["O", "1b", 0.7688, 0.5, 0.7195], ["O", "2c", 0.2461, 0.242, 0.9911], ["O", "2c", 0.2591, 0.2577, 0.5112], ["O", "2c", 0.5102, 0.2462, 0.2349], ["O", "2c", 0.5161, 0.2669, 0.7597], ["O", "2c", 0.7443, 0.2199, 0.4993], ["O", "2c", 0.7711, 0.2931, 0.0002], ["O", "2c", 0.9879, 0.2294, 0.7434], ["O", "2c", 0.9947, 0.25, 0.256]], "relaxed_in": "r²SCAN+U (U = 2.3 eV on Co)", "starting_structure": "a calculated one from the Materials Project"}, "ground_state": {"method": "r²SCAN+U", "program": "dft", "energy_above_hull_meV_per_atom": 103, "band_gap_eV": 0.0, "magnetic_order": "ferromagnetic"}, "notes_on_the_results": {"notes": ["Neither spin has a gap at the Fermi level in HSE06.", "HSE06's run for the gap ends with other moments than the ground state's: the net moment per formula unit goes from 7.78 to 7.17 μB and some moments are opposed to the others.", "The remaining notes are on the crystal's structure and ground state.", "The crystal's relaxation began in space group Pma2 with 40 atoms in the primitive cell, and didn't keep that symmetry.", "The crystal comes out as a metal with its U, which suits insulators: a U favours moments, and an order of charges or orbitals that would open a gap can be missed."]}, "run_times": {"this_property": ["HSE06 single point with band energies, 2 runs (40 atoms, 36 k-points, bands at 11 k-points, spin-polarised): 5.7 to 6.4 min each on 32 vCPUs (Intel Xeon).", "PBEsol+U single point, 6 runs (40 atoms, 8 k-points, spin-polarised): 26 to 65 s each on 4 vCPUs (Intel Xeon), summing to 4.4 min.", "PBEsol+U search for the lowest filling of the orbitals (40 atoms, 8 k-points, spin-polarised, light settings): 7.3 min on 16 vCPUs (Intel Xeon).", "Together these used 8.7 vCPU-hours."]}}